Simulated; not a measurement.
{"formula": "Ba2Sb2Te", "space_group": "I4/mmm", "property": "band gap", "method": {"name": "HSE06, without phonons or spin–orbit coupling, but for the values that name the coupling", "program": "dft", "known_error": "In our tests HSE06 closed several narrow gaps, of up to 0.3 eV, and an optical one of 0.75 eV. A zero can also be false where the real crystal has a lower symmetry."}, "notes": ["The calculation keeps the crystal's symmetry, so it could miss a gap that needs orbitals or charges to order, or atoms to pair."], "structure": {"cell": {"a": 4.397, "c": 18.845}, "sites": [["Ba", "4e", 0, 0, 0.3986], ["Sb", "4d", 0, 0.5, 0.25], ["Te", "2a", 0, 0, 0]], "relaxed_in": "r²SCAN+rVV10", "starting_structure": "a calculated one from the Alexandria database"}, "values": {"band_gap_eV": 0.0, "band_gap_with_spin_orbit_eV": 0.0}, "ground_state": {"method": "r²SCAN+rVV10", "program": "dft", "energy_above_hull_meV_per_atom": 64, "band_gap_eV": 0.0, "band_gap_with_spin_orbit_eV": 0.0, "magnetic_order": "none"}, "notes_on_the_results": {"notes": ["The valence and conduction bands overlap, by at least 0.22 eV.", "When HSE06 is made self-consistent with spin–orbit coupling, any gap is still under 0.05 eV."]}, "run_times": {"this_property": ["HSE06 single point with band energies (5 atoms, 72 k-points, bands at 7 k-points): 13 s on 16 vCPUs (AMD EPYC).", "HSE06+SOC single point with band energies (5 atoms, 72 k-points, bands at 3 k-points): 1.7 min on 16 vCPUs (AMD EPYC).", "Together these used 31 vCPU-minutes."]}}